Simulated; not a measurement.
{"formula": "YMgZn3", "space_group": "Cmcm", "property": "orbital make-up of the electronic states", "method": {"name": "r²SCAN, with Löwdin's projections of the states", "program": "our DFT code", "known_error": "In our tests on 61 crystals, our DFT code and VASP agreed within 0.05 eV on a centre and 1 point on a share nine times in ten, but another choice of orbitals often changes a share by 10 to 60% of itself, and typically moves a centre by 0.1 eV, or by 0.3 for an early metal's d and 0.7 for a metal's p."}, "notes": ["Our DFT code projects the states on free atoms' orbitals, made orthogonal by Löwdin's method, and our own script averages over energy, so counts and shares are approximate.", "A shell's centre is the mean energy of the middle 80% of its filled states, over all its element's atoms, and its marks are the means around their 10% and 90% points. Its count includes its share of the bonds, so a formally empty shell has one too.", "In our tests against measurement (in arXiv:1505.05245 and arXiv:2007.11150), r²SCAN put the d states of Zn and Cd 1.6 to 3.2 eV too high.", "Energies are from the Fermi level, and states are counted down to −17 eV. A shell may have gaps between its marks, so its centre is a mean and needn't be a level. Weight in a distant band can pull a mark far out, and the centre too.", "Densities of states are of both spins, and are converged to about 5%, except beside narrow peaks and in dips. Those at the Fermi level are averaged over about 0.1 eV, so beside a steep edge they take in its tail.", "The d shell of Y is wide enough to take in part of the neighbours' states, so its weight in the filled states and at the Fermi level can be too high."], "caution": "Some of these results are doubtful; see the notes after them.", "structure": {"cell": {"a": 3.47, "b": 25.329, "c": 4.395}, "sites": [["Y", "4c", 0, 0.076, 0.25], ["Mg", "4c", 0, 0.7869, 0.25], ["Zn", "4c", 0, 0.3748, 0.25], ["Zn", "4c", 0, 0.4753, 0.25], ["Zn", "4c", 0, 0.6761, 0.25]], "relaxed_in": "r²SCAN", "starting_structure": "a calculated one from the Alexandria database"}, "values": {"filled_shells": {"Y 4d": {"electrons_per_atom": 2.8, "centre_eV": -1.99, "lower_mark_eV": -5.8, "upper_mark_eV": -0.3}, "Zn 3d": {"electrons_per_atom": 10.0, "centre_eV": -7.39, "lower_mark_eV": -7.8, "upper_mark_eV": -7.0}}, "states_at_the_fermi_level_per_eV_per_atom": 0.46, "mean_states_per_eV_per_atom_in_ranges_from_the_fermi_level": {"−1.5 to 0 eV": 0.48, "−0.3 to 0 eV": 0.49, "0 to 0.3 eV": 0.45, "0 to 1.5 eV": 0.4}, "shares_at_the_fermi_level_percent": {"Y 4d": 46, "Zn 3d": 1, "the rest": 52}, "states_at_the_fermi_level_per_eV_per_atom_of_its_element": {"Y 4d": 1.07, "Zn 3d": 0.01}}, "ground_state": {"method": "r²SCAN", "program": "our DFT code", "energy_above_hull_meV_per_atom": 44, "magnetic_order": "none"}, "notes_on_the_results": {"notes": ["Within 1.5 eV of the Fermi level the density of states, per eV and atom and averaged over about 0.1 eV, is highest (0.58) at −0.90 eV. It stays above half of that from −2.23 to +1.33 eV, which reaches beyond those 1.5 eV. Within 1.5 eV of the Fermi level it is lowest (0.25) at +1.40 eV.", "The rest of the states lies in shells that aren't named, such as most elements' outer s, or in no orbital, as between the atoms. At the Fermi level it is so large that the named shells are a poor description. Most metals' empty p shells aren't projected on, so their neighbours' counts and shares take in part of that weight."]}, "run_times": {"this_property": ["Our DFT code, r²SCAN single point with density of states (10 atoms, 800 k-points, 5,415-point k-mesh for the density of states): 58 s on 16 vCPUs (AMD EPYC)."]}}